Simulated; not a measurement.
{"fragment": "CH2C(N)N", "formula": "C2H2N2", "face": "NiSi(111)", "about": "Part of a network of reactions for the thermal atomic layer deposition of NiSi on itself. The slab was cut from the crystal at rev-vdW-DF2's lattice (a = 5.156, b = 3.364, c = 5.600 Å), and is 8.2 Å thick, with its lowest 57% of atoms held and Ni and Si outermost. In rev-vdW-DF2 it had the lowest surface energy, by only 1 to 3%, of 39 endings of 9 low-index faces that aren't polar, each in its smallest cell, at chemical potentials midway between those of the film's equilibria with its two neighbouring solids. In rev-vdW-DF2's tests of this slab with Cl, CO and an adatom, a finer k-mesh than the energies' moved an energy of adsorption by up to 0.01 eV (0.8%), a wider cell (where the site was the same) by 0.009 eV (0.7%), and more held layers by 0.03 eV (2.3%), where the percentages are of those energies' mean size.", "method": "Plane-wave PAW DFT. rev-vdW-DF2 made the structures and vibrations, from starts that learned potentials proposed, and r²SCAN+rVV10, optB88-vdW and RPBE are single points on those structures. optB88-vdW is close kin to rev-vdW-DF2, so their agreement shows little, and RPBE has no dispersion, so it binds large fragments too weakly. A star marks what is adsorbed. Each fragment is alone in its cell on a clean face, where a film that grows is crowded and rough. Energies are electronic, with no zero-point energy unless they say so. The slab is Ni42Si48, with its lowest 51 atoms held, in a cell of 1.16 nm² by 25 Å, with a dipole correction. Its k-mesh is 2×2 shifted for structures and 3×3 shifted for energies, which are extrapolated from a Gaussian smearing of 0.2 eV. Each energy had a search for lower electronic states. rev-vdW-DF2's also tested for a magnet, and the other methods have spin only where it found one. Free molecules and solids were relaxed in rev-vdW-DF2 too, in cells and meshes of their own, and each method has one cutoff for them and the slab. Atoms count as bonded within 1.22 times the sum of their covalent radii plus 0.1 Å, and hollows of different stacking aren't told apart. Wavenumbers are with the slab held still, so by the reduced mass the stretch of a bond to one of its atoms is too low, by up to about half where that atom is much the lighter.", "search": "The learned potential PET-MAD relaxed 112 starts, which were made by docking it at random sites. It then tried 64 changes to the lowest. Another learned potential relaxed 144 more starts. DFT relaxed 2 of the proposed structures.", "known_errors": ["Against 9 binding energies of H, O and small molecules on Ru, Rh and Ir, derived from measurements, the mean absolute error was 0.33 eV (29% of the mean size) in rev-vdW-DF2, 0.49 (43%) in r²SCAN+rVV10, 0.33 (29%) in optB88-vdW and 0.29 (25%) in RPBE. In rev-vdW-DF2, all of them were too strong. RPBE's error is mostly that of NH₃ and two alkanes, which it binds too weakly or not at all. In rev-vdW-DF2, 7 differences between them of over 0.2 eV (0.61 on average) were 25% off, and 100% had the right sign. So rev-vdW-DF2 missed our pass mark (0.2 eV and 25%, with differences under 50% off and 85% right in sign). Trends between faces are barely tested. No measured case had a halogen, a precursor or a large ligand, or was on Mo or a compound.", "A random 75 early fragments were searched again, about three times as hard and from another seed. In rev-vdW-DF2 that found a state over 0.1 eV lower (3% of a mean formation energy) in 6 of them, by at most 0.8 eV. The larger ones among them had had about 50 to 65 starts on PET-MAD, where later ones have 112."], "first_starts_that_became_something_else_on_PET-MAD": {"cyclo[C(N)CH2N]*": 9, "CH2CN* + N*": 4, "cyclo[C(CH2)NN]*": 4}, "formation_energy_eV": {"reaction": "2 CH4(g) + 2 NH3(g) → CH2C(N)N* + 6 H2(g)", "rev-vdW-DF2": 2.12, "r²SCAN+rVV10": 2.28, "optB88-vdW": 2.03, "RPBE": 3.68, "range": "1.65 eV, 65% of their mean size (0.25 eV without RPBE)", "signs": "agree"}, "in_rev-vdW-DF2": {"bonded": "C to 1 Si; N to 1 Ni and 1 Si; N to 1 Ni and 2 Si", "bonds_to_the_slab_Å": {"C1–Si(s)": [1.95], "N5–Si(s)": [1.78], "N5–Ni(s)": [1.95], "N6–Si(s)": [1.82, 1.96], "N6–Ni(s)": [2.26]}, "own_bonds_Å": {"C1–H2": 1.09, "C1–H3": 1.1, "C1–C4": 1.47, "C4–N5": 1.34, "C4–N6": 1.38}, "bader_charge_e": -2.71, "bader_charges_e": {"C1": -0.56, "H2": 0.05, "H3": 0.05, "C4": 0.91, "N5": -1.5, "N6": -1.67}, "work_function_eV": {"clean": 4.92, "with_it": 4.61}, "d_band_centre_of_the_bonded_atoms_when_clean_eV": -2.1, "largest_move_of_a_slab_atom_Å": 0.42, "poses_and_their_eV_above_it_on_the_structures_mesh": [["C to 1 Si; N to 1 Ni and 1 Si; N to 1 Ni and 2 Si", 0.0], ["C to 1 Si; N to 1 Ni and 1 Si; N to 1 Si", 0.44]], "structure_Å": "C1 0.00 0.00 1.63; H2 -0.31 -0.86 2.23; H3 0.67 0.67 2.18; C4 -1.12 0.67 0.97; N5 -2.27 0.01 0.75; N6 -0.90 1.87 0.32; Si(s) 0.87 -0.52 -0.04; Si(s) -2.46 -1.51 -0.15; Ni(s) -3.86 0.60 -0.21; Ni(s) 0.00 1.06 -1.59; Si(s) -2.32 2.33 -0.72; Si(s) 0.81 2.69 -0.19"}, "run_times": ["a search for a fragment's poses with the learned potential PET-MAD (96 atoms): 501 s on 16 vCPUs (Intel Xeon).", "relaxations with a learned potential, and not DFT (96 atoms): 25 s on one shared H100.", "rev-vdW-DF2 relaxation of a slab, 3 runs (90 to 96 atoms): 40 to 166 s each on 16 vCPUs (AMD EPYC, Intel Xeon).", "rev-vdW-DF2 single point on a slab, with a search for lower electronic states, 3 runs (90 to 96 atoms): 27 to 751 s each on 16 vCPUs (AMD EPYC, Intel Xeon).", "r²SCAN+rVV10 single point on a slab, with a search for lower electronic states, 2 runs (90 to 96 atoms): 126 to 133 s each on 16 vCPUs (AMD EPYC).", "optB88-vdW single point on a slab, with a search for lower electronic states, 2 runs (90 to 96 atoms): 44 to 72 s each on 16 vCPUs (AMD EPYC).", "RPBE single point on a slab, with a search for lower electronic states, 2 runs (90 to 96 atoms): 29 to 41 s each on 16 vCPUs (AMD EPYC).", "rev-vdW-DF2 force constants of an adsorbate by finite differences in the DFT code (96 atoms): 829 s on 16 vCPUs (Intel Xeon)."]}